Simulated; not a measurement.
{"film": "amorphous In–Ga oxide (In:Ga = 2:1)", "defect": "an oxygen vacancy", "method": "Plane-wave PAW DFT in VASP 6.6.1, with the potentials In_d, Ga_d_GW, Zn, O and H, at 450 eV, in a periodic amorphous cell of about 72 metal atoms, made self-consistent at the one k-point (¼, ¼, ¼). Each run begins with a rough one in PBEsol, which in a charged cell gives a BRMIX warning, as it starts from neutral atoms. Every run is a single point at a structure that r²SCAN relaxed in our DFT code, in a cell that a learned potential had quenched. A defect's structure is a minimum from a search about one site. It needn't be the lowest there, nor its charge the stable one. The cell has one defect for about 100 O, and a uniform background cancels any charge. Its O are matched to the perfect film's by the least movement, which also names any vacant site, and a distance from the defect is from the nearest of that site and its H. The O K edge is the absorption of X-rays by one O's 1s electron, in the dipole approximation, as the mean of three polarisations. The cell is made self-consistent, without spin, with a whole 1s electron or half of one taken from that O and from the cell, in the meta-GGA r²SCAN or LAK. With that density held, the empty levels are found at four special k-points. A line's energy is its level, plus the cost in total energy of the whole hole in the same functional, plus one constant for each method, which puts crystalline ZnO's highest peak at 537.6 eV, the median of seven published spectra, which span 1.1 eV. Lines are Gaussians, 1 eV wide at half height, and there are no vibrations or excitations of a second electron. Everything is for 528 to 548 eV. The edge is where the cross-section first reaches 0.25 Mb, the mean energy is weighted by it, and a peak is a maximum that stands out by 3% of the highest. An initial-state shift is the depth of r²SCAN's 1s level with no hole, less the mean in the perfect cell. For that, the levels of the half of the atoms that lie furthest from the defect are aligned with the perfect cell's. The O is the hydroxyl's, or at a vacancy the one within 4 Å whose level the vacancy changes most, up or down. It's compared with the O at the same site of the perfect film. A film's spectrum would be the mean over all its O. In, Ga and Zn count as bonded to O within 2.65, 2.35 and 2.5 Å, and to H within 2.45, 2.2 and 2.25, and H to O within 1.3.", "film's_making": "The film is modelled by 8 cubic, periodic and stoichiometric cells of 180 atoms, with no surface and no hydrogen of their own. A learned potential cooled each from a melt, at 10 K/ps from 1,900 to 700 K, at no pressure. r²SCAN relaxed the cells to zero pressure, though a cube keeps a shear stress of about 1 GPa, and aged them: it put a vacancy (neutral, and +2) or a proton at each O, or a hydride beside each metal atom, relaxed, undid that and relaxed again, and kept any form that was over 0.04 eV lower with no O–O or metal–metal bond. A wider search can still find lower ones. A sputtered or ALD film isn't made so, and its structure may differ.", "known_errors": "At three sites in r²SCAN with a whole hole, a 3×3×3 mesh in place of the four k-points changed the cross-section by 1% on average, and moved the edge and peaks by at most 0.1 eV, though a faint peak can come or go. No larger cell was tried, and no second code has repeated a spectrum.", "lab_check": "Six measured peaks of crystalline β-Ga₂O₃, In₂O₃ and Mg(OH)₂ were compared with our nearest ones. On the scale that we had fixed beforehand, from the highest peaks of ZnO and MgO, r²SCAN's with a whole hole were 1.0 eV off on average, or 30% of the peaks' spacing, which misses our bar of 15%. That matched different peaks of MgO, so after seeing the spectra we set the scale here on ZnO alone. On it the miss is 0.5 eV (15%) with a whole hole in either functional, which is no fresh test. Half a hole does as well on the oxides, but gives no separate first peak in the hydroxide. The heights weren't checked, and we found no measured spectrum of a film like these or of a defect.", "series": "O K edges: oxygen vacancies in amorphous In–Ga oxide (In:Ga = 2:1)", "cell": {"name": "cell 8, site 176", "atoms_with_no_defect": "In48 Ga24 O108", "side_Å": 13.11, "film's_density_g/cm³": 6.44}, "charge": "0", "metals_about_the_vacant_site_in_the_perfect_film": "In2Ga", "atoms_within_4_Å_of_the_defect_or_described_below,_by_their_numbers_in_this_cell,_xyz_in_Å": "the vacant site: 0.00 0.00 0.00; Ga 50: -0.78 -1.35 -0.01; In 15: 1.03 0.18 1.59; O 134: 0.06 -1.75 -1.63; In 19: 0.64 -0.01 -2.56; O 158: 2.61 1.24 0.15; O 155: -2.55 -1.45 -0.64; O 153: -0.97 1.44 -2.50; Ga 68: -1.68 1.70 1.92; O 87: -2.14 2.20 0.11; O 125: -0.40 -2.95 0.91; O 89: -0.47 0.73 3.08; O 119: -2.76 0.04 1.81; O 73: 2.06 -1.58 2.21; O 100: 1.55 2.04 -2.46; In 7: -3.58 0.24 -0.07; Ga 53: 2.18 2.80 -0.87; O 132: -0.17 3.06 2.15; O 159: 2.66 -0.36 -2.69; In 25: -1.02 3.44 -1.28; O 108: 2.83 -2.50 -0.71; In 23: 1.72 -3.32 0.86; In 26: 3.77 -0.54 -0.91; O 152: 2.23 1.37 3.02", "about_this_form": ["The perfect film here is a lower form of the cell, to which the search for this defect led."], "O": "atom 134", "is": "the most changed O within 4 Å", "neighbours_(and_how_many_O_each_metal_has)": "Ga at 1.86 Å (3 O), In at 2.06 Å (5 O), In at 2.11 Å (5 O)", "from_the_defect_Å": 2.39, "in_the_perfect_film": "Ga at 1.84 Å (4 O), In at 2.06 Å (5 O), In at 2.10 Å (6 O)", "moved_from_there_Å": 0.33, "initial-state_shift_in_r²SCAN_eV": -0.16, "of_which_the_change_from_the_perfect_film_eV": 0.34, "absorption_in_the_perfect_film": {"cross-section_in_Mb_at_every_0.5_eV_from_528_eV": {"r²SCAN, whole hole": "0.00 0.00 0.00 0.00 0.00 0.01 0.06 0.16 0.32 0.51 0.69 0.72 0.69 0.68 0.61 0.60 0.60 0.69 0.91 1.11 1.13 0.94 0.80 0.76 0.69 0.58 0.47 0.37 0.32 0.29 0.30 0.32 0.33 0.30 0.29 0.32 0.34 0.36 0.38 0.38 0.37", "r²SCAN, half a hole": "0.00 0.00 0.00 0.00 0.02 0.05 0.10 0.20 0.31 0.46 0.62 0.68 0.68 0.66 0.65 0.62 0.58 0.68 0.86 1.11 1.27 1.19 1.11 1.10 1.00 0.84 0.64 0.50 0.42 0.38 0.39 0.41 0.38 0.36 0.37 0.38 0.40 0.42 0.43 0.43 0.42", "LAK, whole hole": "0.00 0.00 0.00 0.00 0.00 0.02 0.06 0.17 0.32 0.50 0.66 0.70 0.68 0.68 0.61 0.59 0.59 0.68 0.88 1.06 1.09 0.92 0.77 0.74 0.66 0.55 0.46 0.37 0.32 0.30 0.29 0.31 0.31 0.29 0.29 0.32 0.35 0.36 0.37 0.37 0.36"}, "peaks_in_eV_(and_Mb)": {"r²SCAN, whole hole": "533.3 (0.73), 537.8 (1.15), 543.8 (0.33)", "r²SCAN, half a hole": "534.0 (0.68), 538.0 (1.27)", "LAK, whole hole": "533.4 (0.71), 537.8 (1.11)"}, "edge_eV": {"r²SCAN, whole hole": 531.8, "r²SCAN, half a hole": 531.75, "LAK, whole hole": 531.77}, "mean_energy_eV": {"r²SCAN, whole hole": 538.65, "r²SCAN, half a hole": 538.98, "LAK, whole hole": 538.64}}, "absorption_with_the_defect": {"cross-section_in_Mb_at_every_0.5_eV_from_528_eV": {"r²SCAN, whole hole": "0.00 0.00 0.00 0.00 0.01 0.04 0.13 0.31 0.58 0.80 0.72 0.54 0.51 0.53 0.56 0.65 0.69 0.68 0.76 0.84 0.89 0.86 0.73 0.63 0.60 0.57 0.53 0.47 0.40 0.36 0.37 0.40 0.38 0.32 0.29 0.29 0.31 0.34 0.36 0.36 0.34", "r²SCAN, half a hole": "0.00 0.00 0.00 0.01 0.04 0.10 0.18 0.34 0.61 0.79 0.74 0.64 0.60 0.57 0.62 0.70 0.69 0.72 0.81 0.91 1.03 1.02 0.90 0.84 0.81 0.75 0.68 0.59 0.51 0.47 0.50 0.49 0.42 0.37 0.35 0.35 0.38 0.40 0.40 0.38 0.36", "LAK, whole hole": "0.00 0.00 0.00 0.00 0.01 0.05 0.15 0.34 0.60 0.76 0.66 0.52 0.51 0.54 0.58 0.65 0.65 0.64 0.72 0.81 0.87 0.84 0.71 0.61 0.58 0.55 0.51 0.46 0.39 0.36 0.38 0.39 0.35 0.30 0.28 0.29 0.32 0.35 0.36 0.35 0.33"}, "peaks_in_eV_(and_Mb)": {"r²SCAN, whole hole": "532.6 (0.81), 538.1 (0.89), 543.5 (0.40)", "r²SCAN, half a hole": "532.6 (0.79), 538.2 (1.05), 546.8 (0.40)", "LAK, whole hole": "532.5 (0.76), 538.1 (0.88), 543.4 (0.39)"}, "edge_eV": {"r²SCAN, whole hole": 531.35, "r²SCAN, half a hole": 531.27, "LAK, whole hole": 531.28}, "mean_energy_eV": {"r²SCAN, whole hole": 538.54, "r²SCAN, half a hole": 538.68, "LAK, whole hole": 538.52}}, "change_from_the_perfect_film_eV": {"edge": {"r²SCAN, whole hole": -0.45, "r²SCAN, half a hole": -0.48, "LAK, whole hole": -0.49}, "mean energy": {"r²SCAN, whole hole": -0.11, "r²SCAN, half a hole": -0.3, "LAK, whole hole": -0.12}}, "run_times": ["r²SCAN ground state, with core levels and field gradients, in VASP, 2 runs (179 to 180 atoms): 682 to 912 s each on 16 vCPUs (AMD EPYC).", "r²SCAN single point with a core hole, and its absorption at that density, in VASP, 2 runs (179 to 180 atoms): 2,723 to 2,929 s each on 16 vCPUs (AMD EPYC, Intel Xeon).", "r²SCAN single point with half a core hole, and its absorption at that density, in VASP, 2 runs (179 to 180 atoms): 1,926 to 2,805 s each on 16 vCPUs (AMD EPYC).", "LAK single point with a core hole, and its absorption at that density, in VASP, 2 runs (179 to 180 atoms): 3,040 to 3,160 s each on 16 vCPUs (AMD EPYC).", "LAK ground state, with core levels and field gradients, in VASP, 2 runs (179 to 180 atoms): 998 to 1,206 s each on 16 vCPUs (AMD EPYC, Intel Xeon)."]}